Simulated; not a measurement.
{"series": "Ions by the loss of X from VHX3, in the gas", "what_changes": "the ligand X", "about": "These values are gathered from the members' own records, and the series may have further members that aren't given here. A pair of members is compared in the methods that have both. The methods disagree on it if two put it in opposite orders, each by more than any stated margin, and it's otherwise too close to tell if one is within that margin. Signs are counted likewise. A percentage is null where the mean size is within the margin. Agreement between methods doesn't show that they're right.", "quantities": [{"quantity": "the threshold at 0 K of dissociative attachment, with the electron on what is lost, in eV", "methods_and_checks": ["A threshold is the least energy that an electron has to bring for the parts at rest, with no barrier or resonance calculated, and a negative one means that the step gives out energy. Single points in PySCF, in a triple-zeta basis with diffuse functions (quadruple zeta for CCSD(T)), on ωB97X-D3(BJ) structures, with a shared spin–orbit shift and, unless the value is vertical, zero-point energy. A member may never have been made. Each ion has the lowest form that any start reached. Other isomers weren't searched for, and may lie lower. Thresholds of attachment aren't checked against measurements."], "members": [{"member": "e⁻ + VHEt3 → VHEt2 + C2H5⁻ (X = Et)", "note": "VHEt2 has 2 further V–C contacts at a bonding distance (2.40 Å) and 2 further V–H contacts at a bonding distance (2.00 Å).", "ωB97M-V": 1.97, "PBE0-D3(BJ)": 2.11, "r²SCAN-D4": 2.24, "B2GP-PLYP-D3(BJ)": 2.29, "CCSD(T)": 2.19}, {"member": "e⁻ + VH(vinyl)3 → VH(vinyl)2 + C2H3⁻ (X = vinyl, vinyl)", "note": "VH(vinyl)3 has 2 further V–C contacts at a bonding distance (2.23, 2.31 Å) and 2 further V–H contacts at a bonding distance (1.90, 2.03 Å). VH(vinyl)2 has 2 further V–C contacts at a bonding distance (2.29 Å) and 2 further V–H contacts at a bonding distance (2.00 Å). ωB97M-V is 0.38 eV from CCSD(T) for this value, so the main value is unsure.", "ωB97M-V": 1.34, "PBE0-D3(BJ)": 1.58, "r²SCAN-D4": 1.78, "B2GP-PLYP-D3(BJ)": 1.76, "CCSD(T)": 1.72}, {"member": "e⁻ + VH(NHMe)3 → VH(NHMe)2 + NHMe⁻ (X = NHMe, methylamido)", "note": "ωB97M-V is 0.36 eV from CCSD(T) for this value, so the main value is unsure.", "ωB97M-V": 2.61, "PBE0-D3(BJ)": 2.75, "r²SCAN-D4": 2.94, "B2GP-PLYP-D3(BJ)": 3.0, "CCSD(T)": 2.96}, {"member": "e⁻ + VH(OEt)3 → VH(OEt)2 + OEt⁻ (X = OEt, ethoxo)", "ωB97M-V": 1.65, "PBE0-D3(BJ)": 1.71, "r²SCAN-D4": 2.01, "B2GP-PLYP-D3(BJ)": 1.92}], "agreement": {"margin": 0.05, "all methods": {"on_each_member's_sign": {"agree": 4, "disagree": 0}, "on_each_pair's_order": {"agree": 6, "disagree": 0}}, "PBE0-D3(BJ) against ωB97M-V": {"on_each_member's_sign": {"agree": 4, "disagree": 0}, "on_each_pair's_order": {"agree": 6, "disagree": 0}, "mean_difference": 0.145, "mean_absolute_difference_as_percent_of_the_mean_size": 7.7, "mean_absolute_difference_in_changes_between_members_as_percent_of_their_mean_size": 13.1}, "r²SCAN-D4 against ωB97M-V": {"on_each_member's_sign": {"agree": 4, "disagree": 0}, "on_each_pair's_order": {"agree": 6, "disagree": 0}, "mean_difference": 0.35, "mean_absolute_difference_as_percent_of_the_mean_size": 18.5, "mean_absolute_difference_in_changes_between_members_as_percent_of_their_mean_size": 13.1}, "B2GP-PLYP-D3(BJ) against ωB97M-V": {"on_each_member's_sign": {"agree": 4, "disagree": 0}, "on_each_pair's_order": {"agree": 6, "disagree": 0}, "mean_difference": 0.35, "mean_absolute_difference_as_percent_of_the_mean_size": 18.5, "mean_absolute_difference_in_changes_between_members_as_percent_of_their_mean_size": 12.6}, "CCSD(T) against ωB97M-V": {"on_each_member's_sign": {"agree": 3, "disagree": 0}, "on_each_pair's_order": {"agree": 3, "disagree": 0}, "mean_difference": 0.317, "mean_absolute_difference_as_percent_of_the_mean_size": 16.0, "mean_absolute_difference_in_changes_between_members_as_percent_of_their_mean_size": 12.6}}}, {"quantity": "the threshold at 0 K of dissociative ionisation, in eV", "methods_and_checks": ["A threshold is the least energy that an electron has to bring for the parts at rest, with no barrier or resonance calculated, and a negative one means that the step gives out energy. Single points in PySCF, in a triple-zeta basis with diffuse functions (quadruple zeta for CCSD(T)), on ωB97X-D3(BJ) structures, with a shared spin–orbit shift and, unless the value is vertical, zero-point energy. A member may never have been made. Each ion has the lowest form that any start reached. Other isomers weren't searched for, and may lie lower. The check that follows covers only the members that are marked as within it. On 16 measured thresholds of dissociative ionisation (of halomethanes, three hydrides and three carbonyls), ωB97M-V is off by a mean of 0.25 eV (2.1%), which passes the limit of 3% that was set beforehand, as do its trends."], "members": [{"member": "e⁻ + VHEt3 → VHEt2⁺ (rearranged) + C2H5 + 2 e⁻ (X = Et)", "note": "VHEt2⁺ has 1 stretched or broken C–H bond (2.85 Å) and 1 new H–H contact at a bonding distance (0.78 Å). So this value isn't comparable with an intact ion's. The methods disagree on the spin of VHEt2⁺: the doublet is lower in r²SCAN-D4, by up to 0.05 eV. The relaxed VHEt2⁺ is taken as the quartet in every method. ωB97M-V is 0.37 eV from CCSD(T) for this value, so the main value is unsure. Its own record has more doubts.", "ωB97M-V": 8.3, "PBE0-D3(BJ)": 8.35, "r²SCAN-D4": 8.53, "B2GP-PLYP-D3(BJ)": 8.49, "CCSD(T)": 8.68}, {"member": "e⁻ + VH(vinyl)3 → VH(vinyl)2⁺ (rearranged) + C2H3 + 2 e⁻ (X = vinyl, vinyl)", "note": "VH(vinyl)3 has 2 further V–C contacts at a bonding distance (2.23, 2.31 Å) and 2 further V–H contacts at a bonding distance (1.90, 2.03 Å). VH(vinyl)2⁺ has 2 stretched or broken V–H bonds (2.77, 2.84 Å) and 1 new C–C contact at a bonding distance (1.48 Å). So this value isn't comparable with an intact ion's. ωB97M-V is 0.66 eV from CCSD(T) for this value, so the main value is unsure. CCSD(T) is unsure, since its triples move it by 1.02 eV for this value.", "ωB97M-V": 7.71, "PBE0-D3(BJ)": 7.72, "r²SCAN-D4": 8.14, "B2GP-PLYP-D3(BJ)": 8.08, "CCSD(T)": 8.37}, {"member": "e⁻ + VH(NHMe)3 → VH(NHMe)2⁺ + NHMe + 2 e⁻ (X = NHMe, methylamido)", "note": "In the reference determinant of B2GP-PLYP-D3(BJ), VH(NHMe)2⁺ is a mixture of spins (⟨S²⟩ is 1.09, against 0.75 for a pure doublet), which makes B2GP-PLYP-D3(BJ) less sure.", "ωB97M-V": 10.02, "PBE0-D3(BJ)": 9.92, "r²SCAN-D4": 9.82, "B2GP-PLYP-D3(BJ)": 10.16, "CCSD(T)": 10.14}, {"member": "e⁻ + VH(OEt)3 → VH(OEt)2⁺ + OEt + 2 e⁻ (X = OEt, ethoxo)", "note": "OEt keeps 1 imaginary mode, of up to 64i cm⁻¹, which pushing the atoms that way didn't remove.", "ωB97M-V": 10.62, "PBE0-D3(BJ)": 10.48, "r²SCAN-D4": 10.47, "B2GP-PLYP-D3(BJ)": 10.57}], "agreement": {"margin": 0.05, "all methods": {"on_each_member's_sign": {"agree": 4, "disagree": 0}, "on_each_pair's_order": {"agree": 6, "disagree": 0}}, "PBE0-D3(BJ) against ωB97M-V": {"on_each_member's_sign": {"agree": 4, "disagree": 0}, "on_each_pair's_order": {"agree": 6, "disagree": 0}, "mean_difference": -0.045, "mean_absolute_difference_as_percent_of_the_mean_size": 0.8, "mean_absolute_difference_in_changes_between_members_as_percent_of_their_mean_size": 6.5}, "r²SCAN-D4 against ωB97M-V": {"on_each_member's_sign": {"agree": 4, "disagree": 0}, "on_each_pair's_order": {"agree": 6, "disagree": 0}, "mean_difference": 0.0775, "mean_absolute_difference_as_percent_of_the_mean_size": 2.8, "mean_absolute_difference_in_changes_between_members_as_percent_of_their_mean_size": 21.7}, "B2GP-PLYP-D3(BJ) against ωB97M-V": {"on_each_member's_sign": {"agree": 4, "disagree": 0}, "on_each_pair's_order": {"agree": 6, "disagree": 0}, "mean_difference": 0.163, "mean_absolute_difference_as_percent_of_the_mean_size": 2.0, "mean_absolute_difference_in_changes_between_members_as_percent_of_their_mean_size": 12.5}, "CCSD(T) against ωB97M-V": {"on_each_member's_sign": {"agree": 3, "disagree": 0}, "on_each_pair's_order": {"agree": 3, "disagree": 0}, "mean_difference": 0.387, "mean_absolute_difference_as_percent_of_the_mean_size": 4.5, "mean_absolute_difference_in_changes_between_members_as_percent_of_their_mean_size": 23.4}}}, {"quantity": "the threshold at 0 K of dissociative attachment, with the electron on what remains, in eV", "methods_and_checks": ["A threshold is the least energy that an electron has to bring for the parts at rest, with no barrier or resonance calculated, and a negative one means that the step gives out energy. Single points in PySCF, in a triple-zeta basis with diffuse functions (quadruple zeta for CCSD(T)), on ωB97X-D3(BJ) structures, with a shared spin–orbit shift and, unless the value is vertical, zero-point energy. A member may never have been made. Each ion has the lowest form that any start reached. Other isomers weren't searched for, and may lie lower. Thresholds of attachment aren't checked against measurements."], "members": [{"member": "e⁻ + VHEt3 → VHEt2⁻ (rearranged) + C2H5 (X = Et)", "note": "VHEt2⁻ has 2 stretched or broken V–H bonds (3.25 Å). So this value isn't comparable with an intact ion's. ωB97M-V is 0.37 eV from CCSD(T) for this value, so the main value is unsure. CCSD(T) is unsure, since its triples move it by 0.65 eV for this value.", "ωB97M-V": 0.78, "PBE0-D3(BJ)": 0.85, "r²SCAN-D4": 1.06, "B2GP-PLYP-D3(BJ)": 1.1, "CCSD(T)": 1.15}, {"member": "e⁻ + VH(vinyl)3 → VH(vinyl)2⁻ (rearranged) + C2H3 (X = vinyl, vinyl)", "note": "VH(vinyl)3 has 2 further V–C contacts at a bonding distance (2.23, 2.31 Å) and 2 further V–H contacts at a bonding distance (1.90, 2.03 Å). VH(vinyl)2⁻ has 2 stretched or broken V–H bonds (3.17, 3.18 Å). So this value isn't comparable with an intact ion's. ωB97M-V is 0.51 eV from CCSD(T) for this value, so the main value is unsure. CCSD(T) is unsure, since its triples move it by 0.89 eV for this value.", "ωB97M-V": 0.92, "PBE0-D3(BJ)": 1.03, "r²SCAN-D4": 1.3, "B2GP-PLYP-D3(BJ)": 1.35, "CCSD(T)": 1.43}, {"member": "e⁻ + VH(NHMe)3 → VH(NHMe)2⁻ + NHMe (X = NHMe, methylamido)", "note": "ωB97M-V is 0.50 eV from CCSD(T) for this value, so the main value is unsure. CCSD(T) is unsure, since its triples move it by 0.82 eV for this value.", "ωB97M-V": 2.28, "PBE0-D3(BJ)": 2.35, "r²SCAN-D4": 2.67, "B2GP-PLYP-D3(BJ)": 2.77, "CCSD(T)": 2.78}, {"member": "e⁻ + VH(OEt)3 → VH(OEt)2⁻ + OEt (X = OEt, ethoxo)", "note": "OEt keeps 1 imaginary mode, of up to 64i cm⁻¹, which pushing the atoms that way didn't remove.", "ωB97M-V": 2.4, "PBE0-D3(BJ)": 2.46, "r²SCAN-D4": 2.87, "B2GP-PLYP-D3(BJ)": 2.91}], "agreement": {"margin": 0.05, "all methods": {"on_each_member's_sign": {"agree": 4, "disagree": 0}, "on_each_pair's_order": {"agree": 6, "disagree": 0}}, "PBE0-D3(BJ) against ωB97M-V": {"on_each_member's_sign": {"agree": 4, "disagree": 0}, "on_each_pair's_order": {"agree": 6, "disagree": 0}, "mean_difference": 0.0775, "mean_absolute_difference_as_percent_of_the_mean_size": 4.9, "mean_absolute_difference_in_changes_between_members_as_percent_of_their_mean_size": 2.4}, "r²SCAN-D4 against ωB97M-V": {"on_each_member's_sign": {"agree": 4, "disagree": 0}, "on_each_pair's_order": {"agree": 6, "disagree": 0}, "mean_difference": 0.38, "mean_absolute_difference_as_percent_of_the_mean_size": 23.8, "mean_absolute_difference_in_changes_between_members_as_percent_of_their_mean_size": 9.3}, "B2GP-PLYP-D3(BJ) against ωB97M-V": {"on_each_member's_sign": {"agree": 4, "disagree": 0}, "on_each_pair's_order": {"agree": 6, "disagree": 0}, "mean_difference": 0.438, "mean_absolute_difference_as_percent_of_the_mean_size": 27.4, "mean_absolute_difference_in_changes_between_members_as_percent_of_their_mean_size": 10.1}, "CCSD(T) against ωB97M-V": {"on_each_member's_sign": {"agree": 3, "disagree": 0}, "on_each_pair's_order": {"agree": 3, "disagree": 0}, "mean_difference": 0.46, "mean_absolute_difference_as_percent_of_the_mean_size": 34.7, "mean_absolute_difference_in_changes_between_members_as_percent_of_their_mean_size": 9.3}}}]}